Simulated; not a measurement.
{"formula": "Cr(PO4)F", "space_group": "C2/c", "property": "magnetic ordering temperature, exchange couplings and magnons", "method": {"name": "r²SCAN+U (U = 1 eV on Cr) fit to collinear orders' energies, with a classical Monte Carlo", "program": "The DFT code and UppASD 6.0.2", "known_error": "On oxides and fluorides with a U it was mostly too low, and came within a quarter of the measured ordering temperature for 7 of 9 in our first test but only 1 of 11 in a second, where it gave 0.1 to 2 times the measured one, and it was far too high for a ferromagnetic iodide."}, "notes": ["The couplings are from the energies of collinear orders, with the relaxed crystal held. 20 runs were made, in cells of up to 28 atoms. The k-meshes have 50 to 128 points.", "The Curie–Weiss temperature is much rougher than an ordering temperature, and can have the wrong sign where couplings compete.", "A coupling's neighbours are the number of such pairs that an atom of its first site has, on average.", "With the same couplings, quantum spins S would have mean-field and Curie–Weiss temperatures (S + 1)/S times as large as these classical ones.", "With a U the couplings and magnons may still be too strong. Classical spins order too low, which can hide that in the temperature.", "The remaining notes are on the crystal's structure and ground state.", "r²SCAN+U can choose the wrong magnetic order, or give one to a crystal that really has none."], "structure": {"cell": {"a": 6.629, "b": 7.761, "c": 7.128, "beta": 117.02}, "sites": [["Cr", "4a", 0, 0, 0], ["P", "4e", 0, 0.3295, 0.25], ["O", "8f", 0.083, 0.2177, 0.1201], ["O", "8f", 0.1928, 0.4434, 0.4022], ["F", "4e", 0, 0.9121, 0.25]], "relaxed_in": "r²SCAN+U (U = 1 eV on Cr)", "starting_structure": "a calculated one from the Alexandria database"}, "values": {"curie_temperature_K": 35, "mean_field_temperature_K": 50, "curie_weiss_temperature_K": 50, "model_keeps_the_order": true, "magnon_bandwidth_meV": 25, "spin_wave_stiffness_meV_Å2": 48, "exchange_stiffness_pJ_per_m": 0.47, "mean_spins_with_what_they_induce_μB": {"Cr": 2.0}, "chief_couplings": [{"pair": "Cr–Cr", "distance_Å": 3.56, "neighbours": 2, "J_meV": -1.57}, {"pair": "Cr–Cr", "distance_Å": 5.1, "neighbours": 2, "J_meV": 1.75}, {"pair": "Cr–Cr", "distance_Å": 5.29, "neighbours": 4, "J_meV": 2.03}, {"pair": "Cr–Cr", "distance_Å": 5.93, "neighbours": 2, "J_meV": 1.79}, {"pair": "Cr–Cr", "distance_Å": 7.13, "neighbours": 2, "J_meV": 0.15}, {"pair": "Cr–Cr", "distance_Å": 7.2, "neighbours": 2, "J_meV": 0.05}, {"pair": "Cr–Cr", "distance_Å": 7.44, "neighbours": 2, "J_meV": 0.13}, {"pair": "Cr–Cr", "distance_Å": 7.44, "neighbours": 2, "J_meV": 0.08}]}, "ground_state": {"method": "r²SCAN+U", "program": "dft", "energy_above_hull_meV_per_atom": 45, "magnetic_order": "ferromagnetic"}, "notes_on_the_results": {"notes": ["They are fitted to E = −Σ J e·e over pairs of unit vectors, so a positive J favours parallel spins. There are 10 couplings, out to 7.4 Å, which take in those of longer bonds. Of the couplings, 2 are too small to tell from none, and taken as none. The fit has no separate term for one bond within that reach. The fit misses the energies by 0.03 meV per spin, where those energies span 12 meV per spin.", "All of one atom's couplings add up to: Cr +12.9 meV.", "In the model this order is stable against every small turn, so no spiral, canting or other order lies lower.", "The magnons are from linear spin-wave theory without anisotropy. Their stiffness is the geometric mean of three principal values that run from 9.9 to 120 meV Å².", "The remaining notes are on the crystal's structure and ground state.", "In our tests on oxides of tetravalent or pentavalent Cr, so narrow a gap in r²SCAN with a U was typically a quarter of HSE06's. So it may be several times too narrow, though the only one that we could set against measurement was too wide."]}, "run_times": {"this_property": ["r²SCAN+U single point, 20 runs (spin-polarised): from 8 s (14 atoms, 128 k-points) to 77 s (28 atoms, 72 k-points) on 16 vCPUs, summing to 7.0 min.", "UppASD, classical Heisenberg Monte Carlo temperature scan with the model's ground state and spin waves (2 spins and 18 couplings per cell, supercells of some thousands of spins): 31 s on 16 vCPUs (AMD EPYC).", "Together these used 2.0 vCPU-hours."]}}